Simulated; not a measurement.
{"formula": "Ti9Fe2Ru18B8", "space_group": "P4/mbm", "property": "a calculation that gave no result", "of": {"calculation": "magnetocrystalline anisotropy", "settings": {"functional": "r2SCAN", "self-consistent": false}}, "method": {"name": "magnetocrystalline anisotropy, for the crystal as relaxed in r²SCAN", "program": "dft"}, "notes": ["The remaining notes are on the crystal's structure and ground state.", "r²SCAN puts the magnetic metals Cr, Fe and Co too low in energy beside many of their compounds, so one that has been made can seem unstable, most of all where that element is among its competing phases.", "r²SCAN can give a metal moments that are too large, or that the real one lacks, and can choose the wrong order."], "structure": {"cell": {"a": 17.518, "c": 2.979}, "sites": [["Ti", "2a", 0, 0, 0], ["Ti", "4g", 0.1725, 0.6725, 0], ["Ti", "4g", 0.3026, 0.8026, 0], ["Ti", "8i", 0.0358, 0.8126, 0], ["Fe", "4g", 0.0512, 0.5512, 0], ["Ru", "4h", 0.4203, 0.9203, 0.5], ["Ru", "8j", 0.0521, 0.6708, 0.5], ["Ru", "8j", 0.0685, 0.0989, 0.5], ["Ru", "8j", 0.081, 0.2555, 0.5], ["Ru", "8j", 0.1685, 0.7899, 0.5], ["B", "8i", 0.0372, 0.3361, 0], ["B", "8i", 0.1205, 0.1703, 0]], "relaxed_in": "r²SCAN", "starting_structure": "a measured one from the Crystallography Open Database"}, "ground_state": {"method": "r²SCAN", "program": "dft", "energy_above_hull_meV_per_atom": 2, "magnetic_order": "antiferromagnetic"}, "notes_on_the_results": {"notes": ["The anisotropy is not settled, since a run on its k-mesh couldn't be finished in the memory that a run is given here.", "The remaining notes are on the crystal's structure and ground state.", "Against the structure on which the magnetic orders were first compared, the lowest one's relaxation shifts atoms by up to 0.08 Å."]}, "run_times": {"this_calculation": ["r²SCAN single point with force-theorem magnetic anisotropy, stopped by an error, 2 runs (148 atoms, 32 k-points, spin-polarised): 52 to 75 min each on 32 vCPUs.", "r²SCAN single point with force-theorem magnetic anisotropy, out of memory (148 atoms, 32 k-points, spin-polarised): 8 s on 32 vCPUs (AMD EPYC).", "Together these used 68 vCPU-hours."]}}